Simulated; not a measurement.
{"formula": "CaMgNiF6", "space_group": "P-31c", "property": "phonon spectrum", "method": {"name": "harmonic phonons by finite displacements in r²SCAN+U", "program": "The DFT code for the forces and phonopy 4.13 for the interpolation, with our own scripts for the force constants and sums", "known_error": "In our tests of r²SCAN on magnetic insulators, mostly with a U, the highest optical frequency at Γ, without any longitudinal shift, was typically 1% from the measured one and at worst 35% (17 crystals), and the entropy, which lacks the spins' part, up to 22% too low (4)."}, "notes": ["The force constants are from frozen waves at 4 distinct wavevectors, on a superlattice that is at least 10 Å across.", "The LO–TO splitting is from Born charges and ε∞ found by perturbation theory with PBEsol+U, on the crystal as relaxed in PBEsol+U, with a U of 6.2 eV on Ni, so the longitudinal modes and the highest frequency are less sure than the rest.", "The optical frequencies at Γ are without the shift of the longitudinal modes.", "The sums over the modes are given whether or not the crystal survives to each temperature, and leave out anharmonicity, thermal expansion and the spins' part.", "An instability between the calculated wavevectors could be missed, as could a weak one to a uniform strain.", "The Debye temperature is that of a Debye spectrum with the same mean frequency, and can lie far from the usual one, which rests on the sound waves.", "The dispersion's lines are in the reciprocal axes of the conventional cell, and run from Γ up to the wave that doubles the primitive cell. A point with * is interpolated, which is least sure for the lowest branches, and can make a real mode imaginary. At ζ = 0 the longitudinal modes have their shift for that direction.", "The remaining notes are on the crystal's structure and ground state.", "In our tests on five chlorides and bromides, the gap in r²SCAN with a U was up to 1.5 eV too narrow. We have tested no fluoride, whose gap may be several eV too narrow.", "r²SCAN+U can choose the wrong magnetic order, or give one to a crystal that really has none."], "caution": "The crystal's structure or ground state is in some doubt; see the notes after the results.", "structure": {"cell": {"a": 5.177, "c": 9.76}, "sites": [["Ca", "2b", 0, 0, 0], ["Mg", "2c", "1/3", "2/3", 0.25], ["Ni", "2d", "2/3", "1/3", 0.25], ["F", "12i", 0.0036, 0.3555, 0.139]], "relaxed_in": "r²SCAN+U (U = 2.4 eV on Ni)", "starting_structure": "a calculated one from the Alexandria database"}, "values": {"has_imaginary_modes": false, "highest_frequency_cm-1": 553, "optical_frequencies_at_gamma_cm-1": [99, 99, 118, 134, 134, 139, 166, 166, 178, 185, 185, 188, 199, 199, 229, 234, 234, 235, 235, 244, 251, 257, 297, 297, 304, 304, 313, 318, 318, 330, 330, 343, 343, 353, 353, 381, 384, 397, 397, 398, 398, 401, 409, 429, 457, 457, 458, 458, 468, 495, 537], "highest_longitudinal_frequency_at_gamma_cm-1": 553, "frequencies_at_zone_boundary_cm-1": {"A": [62, 62, 62, 62, 82, 82, 152, 152, 152, 152, 181, 181, 196, 196, 197, 197, 197, 197, 232, 232, 232, 232, 242, 242, 301, 301, 301, 301, 304, 304, 324, 324, 324, 324, 348, 348, 348, 348, 385, 385, 398, 398, 398, 398, 405, 405, 457, 457, 457, 457, 480, 480, 547, 547], "M": [67, 77, 87, 99, 115, 135, 136, 138, 142, 153, 164, 168, 170, 173, 174, 191, 192, 206, 208, 223, 230, 242, 254, 260, 261, 273, 304, 306, 309, 313, 313, 320, 324, 329, 357, 360, 366, 369, 382, 384, 408, 410, 412, 415, 432, 435, 436, 447, 458, 463, 465, 477, 506, 526], "L": [82, 82, 99, 99, 108, 108, 141, 141, 155, 155, 162, 162, 170, 170, 186, 186, 196, 196, 206, 206, 238, 238, 248, 248, 298, 298, 299, 299, 310, 310, 315, 315, 321, 321, 360, 360, 364, 364, 382, 382, 403, 403, 424, 424, 428, 428, 441, 441, 461, 461, 474, 474, 514, 514]}, "dispersion_cm-1": {"(ζ, 0, 0)": {"ζ = 0": [0, 0, 0, 99, 99, 118, 134, 134, 139, 166, 166, 178, 185, 185, 188, 199, 226, 229, 234, 234, 235, 237, 244, 251, 257, 297, 298, 304, 304, 313, 318, 318, 330, 332, 343, 343, 353, 355, 381, 384, 397, 398, 398, 401, 409, 429, 446, 457, 458, 458, 468, 495, 537, 553], "ζ = 1/4*": [51, 71, 86, 97, 108, 113, 135, 139, 145, 149, 154, 165, 178, 183, 185, 192, 199, 204, 227, 228, 236, 242, 251, 254, 286, 295, 297, 305, 306, 311, 312, 312, 320, 328, 350, 354, 354, 360, 383, 388, 400, 402, 403, 421, 425, 428, 435, 456, 459, 460, 472, 492, 505, 544], "ζ = 1/2": [67, 77, 87, 99, 115, 135, 136, 138, 142, 153, 164, 168, 170, 173, 174, 191, 192, 206, 208, 223, 230, 242, 254, 260, 261, 273, 304, 306, 309, 313, 313, 320, 324, 329, 357, 360, 366, 369, 382, 384, 408, 410, 412, 415, 432, 435, 436, 447, 458, 463, 465, 477, 506, 526]}, "(ζ, ζ, 0)": {"ζ = 0": [0, 0, 0, 99, 99, 118, 134, 134, 139, 166, 166, 178, 185, 185, 188, 199, 226, 229, 234, 234, 235, 237, 244, 251, 257, 297, 298, 304, 304, 313, 318, 318, 330, 332, 343, 343, 353, 355, 381, 384, 397, 398, 398, 401, 409, 429, 446, 457, 458, 458, 468, 495, 537, 553], "ζ = 1/3*": [94, 94, 110, 110, 122, 122, 122, 123, 128, 128, 143, 149, 169, 183, 183, 204, 204, 209, 214, 214, 246, 248, 248, 249, 276, 276, 290, 292, 300, 312, 312, 329, 329, 340, 348, 348, 381, 381, 382, 392, 399, 407, 407, 424, 424, 425, 444, 444, 453, 453, 481, 495, 495, 516], "ζ = 1/2": [67, 77, 87, 99, 115, 135, 136, 138, 142, 153, 164, 168, 170, 173, 174, 191, 192, 206, 208, 223, 230, 242, 254, 260, 261, 273, 304, 306, 309, 313, 313, 320, 324, 329, 357, 360, 366, 369, 382, 384, 408, 410, 412, 415, 432, 435, 436, 447, 458, 463, 465, 477, 506, 526]}, "(0, 0, ζ)": {"ζ = 0": [0, 0, 0, 99, 99, 118, 134, 134, 166, 166, 170, 178, 185, 185, 189, 199, 199, 229, 234, 234, 235, 235, 244, 251, 257, 297, 297, 304, 304, 318, 318, 327, 330, 330, 343, 343, 353, 353, 384, 388, 397, 397, 398, 398, 401, 409, 457, 457, 458, 458, 468, 495, 537, 550], "ζ = 1/4*": [32, 32, 44, 87, 87, 108, 141, 141, 161, 161, 176, 179, 188, 189, 189, 199, 199, 220, 233, 233, 233, 234, 234, 249, 280, 298, 298, 303, 303, 320, 320, 321, 328, 328, 345, 345, 352, 352, 384, 387, 397, 397, 398, 398, 402, 408, 457, 457, 458, 458, 472, 490, 541, 549], "ζ = 1/2": [62, 62, 62, 62, 82, 82, 152, 152, 152, 152, 181, 181, 196, 196, 197, 197, 197, 197, 232, 232, 232, 232, 242, 242, 301, 301, 301, 301, 304, 304, 324, 324, 324, 324, 348, 348, 348, 348, 385, 385, 398, 398, 398, 398, 405, 405, 457, 457, 457, 457, 480, 480, 547, 547]}}, "density_of_states": {"bin_width_cm-1": 40, "percent_of_modes": [0, 3, 7, 11, 11, 8, 7, 12, 10, 8, 10, 9, 3, 2]}, "mean_frequency_cm-1": 288, "mean_frequency_by_element_cm-1": {"Ca": 227, "Mg": 354, "Ni": 239, "F": 296}, "debye_temperature_of_the_mean_frequency_K": 553, "widest_gap_cm-1": 0, "zero_point_energy_meV_per_atom": 53.6, "vibrational_free_energy_meV_per_atom": {"50 K": 53, "100 K": 52, "200 K": 42, "298 K": 23, "600 K": -72, "1000 K": -257}, "vibrational_entropy_J_per_K_mol_atoms": {"50 K": 1.2, "100 K": 5.1, "200 K": 14.2, "298 K": 21.9, "600 K": 37.8, "1000 K": 50.1}, "isochoric_heat_capacity_J_per_K_mol_atoms": {"50 K": 2.9, "100 K": 9.0, "200 K": 17.4, "298 K": 20.9, "600 K": 23.8, "1000 K": 24.5}, "isochoric_specific_heat_at_298_K_J_per_g_K": 0.793, "mean_on_site_force_constant_N_per_m": {"Ca": 142, "Mg": 206, "Ni": 252, "F": 114}, "rms_displacement_along_one_axis_at_298_K_Å": {"Ca": 0.085, "Mg": 0.087, "Ni": 0.082, "F": 0.106}, "rms_displacement_along_one_axis_at_0_K_Å": {"Ca": 0.048, "Mg": 0.051, "Ni": 0.041, "F": 0.062}, "rms_displacement_by_axis_at_298_K_Å": {"Ca": {"c": 0.078, "perpendicular to c": 0.089}, "Mg": {"c": 0.097, "perpendicular to c": 0.081}, "Ni": {"c": 0.092, "perpendicular to c": 0.077}, "F": {"c": 0.112, "perpendicular to c": 0.103}}}, "ground_state": {"method": "r²SCAN+U", "program": "dft", "energy_above_hull_meV_per_atom": 20, "magnetic_order": "ferromagnetic", "kind_of_order_is_decided_in_this_method": false}, "notes_on_the_results": {"notes": ["The zone's boundary is listed only where a wave doubles the cell. The softest mode there has 51% of its kinetic energy on F, 26% on Ni, 13% on Ca and 10% on Mg, and moves the atoms mostly perpendicular to c.", "The spectrum has no gap wider than 6 cm⁻¹.", "The forces are those of its calculated ferromagnetic order at 0 K.", "The remaining notes are on the crystal's structure and ground state.", "The magnetic order is undecided, since the lowest states are too close to rank with confidence."]}, "run_times": {"this_property": ["r²SCAN+U single point (18 atoms, 96 k-points, spin-polarised): 26 s on 4 vCPUs (AMD EPYC).", "r²SCAN+U single point, 47 runs (spin-polarised): from 21 s (18 atoms, 96 k-points) to 62 s (36 atoms, 48 k-points) on 16 vCPUs (AMD EPYC), summing to 37 min.", "PBEsol+U single point, 2 runs (18 atoms, spin-polarised): 10 s (48 k-points) and 20 s (196 k-points) on 4 vCPUs (AMD EPYC).", "PBEsol+U relaxation (18 atoms, 48 k-points, spin-polarised, 5 steps): 16 s on 4 vCPUs (AMD EPYC).", "PBEsol+U single point with band energies, 3 runs (18 atoms, 196 k-points, spin-polarised): from 12 s (bands at 45 k-points) to 15 s (bands at 53 k-points) on 16 vCPUs (AMD EPYC), summing to 39 s.", "PBEsol+U DFPT permittivity and Born charges with their ground state (18 atoms, 48 k-points, further k-points of its own for the field's response, spin-polarised): 25 s on 16 vCPUs (AMD EPYC).", "phonopy, phonon spectrum and thermal properties from given force constants (18 atoms): 6 s on 4 vCPUs (AMD EPYC).", "phonopy, phonon density of states from given force constants (18 atoms): 3 s on 4 vCPUs (AMD EPYC).", "phonopy, phonon dispersion from given force constants (18 atoms): 2 s on 4 vCPUs (AMD EPYC).", "Together these used 10 vCPU-hours."]}}